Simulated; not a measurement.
{"formula": "C14H11Br2N3O2", "space_group": "P-1", "property": "relaxed structure and formation energy", "method": {"name": "r²SCAN+rVV10", "program": "dft", "known_error": "On molecular and organic crystals with hydrogen in our tests, none with a Hubbard U, it put 14 formation energies 0.1 eV per atom below their measured enthalpies, and made volumes 5% too small, on average. Its competing phases and elements may have used any of our builds. Put on one zero, their energies agreed within 0.13 meV per atom in nine of ten, but about one magnetic run in fifty ended in another state."}, "notes": ["The hull is built from a list of measured and predicted phases of these elements, in the same method. Most of those were relaxed by a learned potential and then loosely by DFT, which in a few left the potential's cell as it was.", "The formation energy leaves out zero-point energy, which matters with so much hydrogen.", "The cohesive energy is relative to free atoms, and not to free molecules.", "An organic compound can lie far above the hull and still keep, since its bonds change only over high barriers.", "The groups are judged by their atoms' distances, and leave out bonds to metals.", "A label such as C1 counts that element's sites, in the structure's order.", "The formation energy is relative to graphite, H₂ molecules, O₂ molecules, N₂ molecules and solid Br₂.", "Our list of phases has no other structure of this formula, so none was compared.", "In a crystal of molecules, the gap in r²SCAN+rVV10 was typically 35 to 45% narrower than by G₀W₀ in our tests."], "values": {"formation_energy_eV_per_atom": -0.016, "energy_above_hull_meV_per_atom": 404, "cohesive_energy_eV_per_atom": 4.91, "band_gap_eV": 2.72, "gap_is_direct": false, "least_direct_gap_eV": 2.73, "density_g_per_cm3": 1.87, "volume_Å3_per_atom": 11.49, "magnetic_order": "none", "covalent_groups_of_non_metals_per_formula_unit": {"C8H5BrN2O": 1, "C6H6BrNO": 1}, "dimensions_of_bonding": 0, "is_polar": false, "nearest_neighbours_Å": {"H–O": 1.03, "C–H": 1.08, "C–N": 1.16, "C–O": 1.34, "C–C": 1.38, "C–Br": 1.89}, "neighbours": {"C1": "1 N at 1.16 Å and 1 C at 1.43 Å (N–C–C 178°)", "C2, C4, C10, C11 and C14": "1 H at 1.08 to 1.09 Å and 2 C at 1.38 to 1.40 Å (C–C–C 117 to 121°)", "C3": "1 N at 1.30 Å and 2 C at 1.43 and 1.46 Å", "C5": "3 C (2 at 1.40 and 1 at 1.46 Å)", "C6": "1 O at 1.34 Å and 2 C at 1.39 and 1.40 Å", "C7 and C8": "1 H at 1.08 Å, 1 N at 1.33 to 1.34 Å and 1 C at 1.38 to 1.40 Å (N–C–C 121 to 122°)", "C9 and C12": "2 C at 1.38 to 1.39 Å (121 to 122° apart) and 1 Br at 1.89 to 1.90 Å", "C13": "3 H at 1.09 Å and 1 O at 1.43 Å", "H1": "1 O at 1.03 Å, facing 1 N at 1.57 Å (O–H···N 176°)", "H2, H3, H4, H5, H6, H7, H8, H9, H10 and H11": "1 C at 1.08 to 1.09 Å", "O1": "1 H at 1.03 Å and 1 N at 1.35 Å", "O2": "2 C at 1.34 and 1.43 Å (117° apart)", "N1": "2 C at 1.33 and 1.34 Å (120° apart)", "N2": "1 C at 1.30 Å and 1 O at 1.35 Å (C–N–O 114°)", "N3": "1 C at 1.16 Å", "Br1 and Br2": "1 C at 1.89 to 1.90 Å"}, "lowest_mixture_of_other_formulas": [{"formula": "C", "share_of_atoms": 0.406}, {"formula": "NH4Br", "space_group": "P-43m", "share_of_atoms": 0.375, "formation_energy_eV_per_atom": -0.6, "structure_is_from": "the Materials Project"}, {"formula": "NH4HCO3", "space_group": "Pccn", "share_of_atoms": 0.156, "formation_energy_eV_per_atom": -0.965, "structure_is_from": "the Materials Project"}, {"formula": "C3H3O3N3", "space_group": "C2/c", "share_of_atoms": 0.062, "formation_energy_eV_per_atom": -0.711, "structure_is_from": "the Materials Project"}], "energy_above_that_mixture_meV_per_atom": 404}, "structure": {"cell": {"a": 6.958, "b": 7.984, "c": 15.113, "alpha": 77.97, "beta": 86.81, "gamma": 63.68}, "sites": [["C", "2i", 0.0383, 0.0007, 0.1865], ["C", "2i", 0.0162, 0.3752, 0.6299], ["C", "2i", 0.0644, 0.8056, 0.8018], ["C", "2i", 0.1187, 0.6846, 0.968], ["C", "2i", 0.1618, 0.6501, 0.8804], ["C", "2i", 0.1775, 0.5744, 0.4148], ["C", "2i", 0.1764, 0.6613, 0.4865], ["C", "2i", 0.1907, 0.1565, 0.5301], ["C", "2i", 0.2003, 0.2394, 0.6004], ["C", "2i", 0.2082, 0.5378, 0.043], ["C", "2i", 0.3012, 0.4658, 0.8687], ["C", "2i", 0.3427, 0.3563, 0.0293], ["C", "2i", 0.3779, 0.3621, 0.3189], ["C", "2i", 0.3924, 0.3185, 0.9431], ["H", "2i", -0.009, 0.8762, 0.5978], ["H", "2i", 0.0253, 0.4407, 0.6844], ["H", "2i", 0.0127, 0.827, 0.9784], ["H", "2i", 0.1728, 0.5668, 0.1102], ["H", "2i", 0.2791, 0.2855, 0.3275], ["H", "2i", 0.3244, 0.6217, 0.5235], ["H", "2i", 0.3317, 0.0484, 0.5064], ["H", "2i", 0.3404, 0.4384, 0.8012], ["H", "2i", 0.3254, 0.4741, 0.2577], ["H", "2i", 0.502, 0.1768, 0.9339], ["H", "2i", 0.4547, 0.737, 0.6851], ["O", "2i", 0.0203, 0.0715, 0.3441], ["O", "2i", 0.3694, 0.4431, 0.396], ["N", "2i", 0.0033, 0.2086, 0.4877], ["N", "2i", 0.0699, 0.7699, 0.7216], ["N", "2i", 0.1236, 0.8429, 0.1795], ["Br", "2i", 0.4602, 0.1524, 0.1315], ["Br", "2i", 0.472, 0.1707, 0.6534]], "relaxed_in": "r²SCAN+rVV10", "before_relaxation": {"source": "a measured one from the Crystallography Open Database", "space_group": "P-1", "cell": {"a": 6.991, "b": 8.055, "c": 15.303, "alpha": 79.31, "beta": 89.04, "gamma": 64.66}, "sites": [["C", "2i", 0.0165, 0.0079, 0.185], ["C", "2i", 0.0236, 0.3694, 0.6302], ["C", "2i", 0.0736, 0.8021, 0.8035], ["C", "2i", 0.1317, 0.685, 0.9661], ["C", "2i", 0.1663, 0.6471, 0.8807], ["C", "2i", 0.1686, 0.581, 0.4148], ["C", "2i", 0.172, 0.6636, 0.4863], ["C", "2i", 0.1884, 0.1593, 0.5295], ["C", "2i", 0.2028, 0.2371, 0.6], ["C", "2i", 0.2154, 0.541, 0.0405], ["C", "2i", 0.2869, 0.4651, 0.8708], ["C", "2i", 0.3344, 0.3593, 0.0272], ["C", "2i", 0.3661, 0.3804, 0.3213], ["C", "2i", 0.3703, 0.3213, 0.9433], ["H", "2i", 0.032, 0.85, 0.609], ["H", "2i", 0.0331, 0.4229, 0.6793], ["H", "2i", 0.0503, 0.81, 0.9737], ["H", "2i", 0.1919, 0.566, 0.099], ["H", "2i", 0.272, 0.3178, 0.3257], ["H", "2i", 0.3044, 0.6282, 0.5173], ["H", "2i", 0.313, 0.068, 0.5109], ["H", "2i", 0.3126, 0.4389, 0.8126], ["H", "2i", 0.3193, 0.4825, 0.2689], ["H", "2i", 0.4522, 0.1965, 0.9353], ["H", "2i", 0.4884, 0.7102, 0.6844], ["O", "2i", 0.0096, 0.0768, 0.3392], ["O", "2i", 0.3595, 0.4519, 0.3968], ["N", "2i", 0.0011, 0.2106, 0.4868], ["N", "2i", 0.0781, 0.7645, 0.7247], ["N", "2i", 0.0938, 0.856, 0.1746], ["Br", "2i", 0.4424, 0.1624, 0.1284], ["Br", "2i", 0.4722, 0.1658, 0.6562]]}}, "measured": ["Measured at 173 K: a = 6.991 Å, b = 8.055 Å, c = 15.303 Å, α = 79.31°, β = 89.04° and γ = 64.66° (CrystEngComm, 2009; COD 7200254). The relaxed volume is 3.7% smaller. In the measured cell, the relaxed fractional coordinates put every atom but H within 0.20 Å of its measured place, and every H within 0.32 Å. A measured place of H is often rough, above all where it was found with X-rays, which hardly see H and put it too near the atom that it is bonded to."], "notes_on_the_results": {"notes": ["DFT reaches this structure both by itself and after a learned potential has taken the relaxation's first steps. No distortion of lower symmetry was looked for, except any that an order of spins or orbitals brings, so the crystal may be unstable against one.", "The strongest bonds, judged by their lengths, form separate C₈H₅ON₂Br and C₆H₆ONBr groups, and the shortest contact between those is H–N at 1.57 Å. Between atoms other than H it is O–N at 2.60 Å.", "No moments survive from a start with parallel spins.", "The band gap is indirect, from the zone-boundary point k = (0.5, 0, 0) to the zone-boundary point k = (0, 0.5, 0.5). The least direct gap lies at a point near k = (−0.29, 0.28, 0.3). Here k is in the reciprocal axes of the conventional cell."]}, "run_times": {"relaxation_and_ground_state": ["The learned potential PET-MAD, first guess at the structure, which DFT may not use (64 atoms): 62 s on 4 vCPUs (AMD EPYC).", "r²SCAN+rVV10 single point, 2 runs (64 atoms, 18 k-points, spin-polarised): 18 to 21 s each on 16 vCPUs (AMD EPYC).", "r²SCAN+rVV10 relaxation, 4 runs (64 atoms): from 10 s (18 k-points, 2 steps) to 41 s (18 k-points, 14 steps) on 16 vCPUs, summing to 1.9 min.", "r²SCAN+rVV10 single point with band energies, 2 runs (64 atoms, 18 k-points): 30 s (bands at 83 k-points) and 54 s (bands at 67 k-points) on 16 vCPUs.", "Together these used 68 vCPU-minutes."]}}